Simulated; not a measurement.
{"case": "Ga in place of Ge at the interface of Y₃Ge₅(0001) on Ge(111)", "method": "The results below are calculated by density functional theory, and not measured. Each follows the name of its functional. The learned potential PET-MAD relaxed 242 starting structures. From its lowest, undistorted sites and displacements of the best, r²SCAN in our DFT code (PAW, 500 eV, Gaussian smearing of 0.1 eV) relaxed 21 to 0.02 eV/Å on a shifted 3×2 k-mesh, and gave the listed sites' values on 6×4. The slab has a dipole correction. Its two ends are held, at the distance that PET-MAD's relaxation or else the clean cell gave, unless r²SCAN's stress across it was over 0.3 GPa and so reset that. HSE06, also in our DFT code, ran on the whole cell at r²SCAN's structures. Its value is its difference from r²SCAN on 2×1, added to r²SCAN's. Taking that on 2×1 with another shift instead moves the energies and shifts that are given by up to 0.06 eV. For 3 of HSE06's sites our DFT code warned that a state with a gap or unpaired electrons might lie lower, which wasn't pursued. Band edges are the bulk crystal's in the same functional, placed in the cell by the potential at its atoms. A site has spin only where a moment is given. Nothing has spin–orbit coupling.", "check_against_measurements": "This method failed its check against measurements: r²SCAN missed 14 segregation and partition energies at silicides and germanides by 0.46 eV (root mean square), against 0.28 eV for guessing zero, though nearly all of those rest on one study each and about half weren't at equilibrium. Its shifts at the lowest site missed 22 measured changes in the effective barrier, mostly at unknown densities of dopant, by 0.26 eV, against 0.29 eV for guessing no change, and had the right sign for only 11 of the 15 that were 0.1 eV or more. No measurement tested the segregation energy from the semiconductor's interior, which site is lowest, the barriers themselves, or any value in HSE06 or at the lower density.", "numerical_checks": "In 24 cases at contacts, r²SCAN single points in VASP came within 0.08 eV of our DFT code's for one segregation energy each and any shift, and a finer k-mesh moved those by up to 0.04 eV. A longer search found no lower site for that energy but for a form of Se in Si that only a dense sheet can take. A slab thinner by a fifth moved four dopants' energies at one contact by up to 0.07 eV from the semiconductor's interior and 0.13 eV from the metal's.", "limits": "This is one ordered interface at 0 K, with one dopant atom in each cell. It has no steps, dislocations, vacancies, clusters or second phases, which can dominate a real sample, and nothing tests whether so much of the dopant would dissolve.", "interface": "Calculated figures here are r²SCAN's, unless another method is named. Y₃Ge₅ (AlB₂ type with ordered vacancies, space group P-62m, with a = 6.90 and c = 4.17 Å before straining) is laid with its (0001) face on Ge(111), and its [−1 0 1 0] direction along the semiconductor's [1 0 −1]. The semiconductor has r²SCAN's own lattice, and the contact is strained to fit it, by +0.8% both along that direction and across it. This orientation was picked because it fits a small cell, and needn't be the one in which a real film grows. The Ge ends in a plane of 6 Ge. The next plane has 6 Y, and the one over it 10 Ge. The bonds from the semiconductor to the contact, up to 1.2 times the sum of the covalent radii, are 24 Ge–Y of 3.06 to 3.13 Å. The slab has 30 Å of the semiconductor under 14 Å of the contact. The contact's far face is held on the strained crystal's sites, and is bare. Hydrogen closes every bond of the semiconductor's far face. In r²SCAN the Fermi level lies in or close to the conduction band, so carriers bend the bands, by 0.07 eV between a depth of 8 Å and where the barrier is read. The learned potential PET-MAD searched over where each crystal ends and how the two lie, with single atoms of Y and Ge added or removed, and r²SCAN relaxed 10 of its lowest structures. The lowest of those was taken. Short anneals with that potential then found no lower arrangement of the same atoms. The search may have missed a lower structure, and kept only abrupt ones, so any mixing or further reaction of the two crystals is left out. The structure wasn't compared with a measured one.", "definitions": "The segregation energy is that of the cell with Ga on the lowest site found at the interface, less that with it on the lowest found in one side's interior, both in place of Ge. It is negative where the dopant prefers the interface, which reaches from about 4.7 Å under the boundary to 4.1 Å over it. The boundary is the height at which Ge, below, meets Y₃Ge₅. The energies in sites count from that lowest site at the interface. Every cell is neutral and has one dopant, so in an interior too the dopants form a sheet. Its carriers can pass to the other side, 1 to 2 nm away, so that reference isn't a bulk crystal's at a set Fermi level. The shift is the doped cell's barrier for electrons less the clean cell's, from the electrostatic potential at the deep atoms of each side, so that it includes any band bending in the first 1 to 2 nm. The barrier for holes changes by as much the other way. A barrier lies between the Fermi level and a band edge of bulk Ge, and is negative where the Fermi level is in that band. Ga was also tried in place of Y or as an interstitial, with DFT only where the potential put that near the lowest. Sites that replace different atoms are compared at the chemical potentials that the crystals Ge and Y₃Ge₅ set.", "warnings": ["HSE06 had a coarse k-mesh here, on which other contacts' shifts were up to about 0.1 eV off.", "There is no value at a lower density, so how far the results are from a lone dopant's is untested.", "Some of these results are doubtful; see the notes after them."], "dopant_density_in_1e14_per_cm2": 1.2, "segregation_energy_eV": {"from the interior of Ge": {"r2SCAN": -0.49, "HSE06": -0.61}}, "electron_barrier_shift_eV": {"r2SCAN": 0.16, "HSE06": 0.18}, "lowest_site_at_the_interface": {"relaxed_in": "r2SCAN", "place": "the second atomic layer of Ge", "sort": "in place of Ge", "height_over_the_boundary_A": -2.0, "neighbours": "4 Ge at 2.41 to 2.54 Å and 1 Y at 3.02 Å", "replaces_atom": 105}, "barriers_eV": {"r2SCAN": {"clean": {"for electrons": -0.07, "for holes": 0.43}, "doped": {"for electrons": 0.09, "for holes": 0.27}}, "HSE06": {"clean": {"for electrons": 0.11, "for holes": 0.64}, "doped": {"for electrons": 0.29, "for holes": 0.46}}}, "sites": [{"relaxed_in": "r2SCAN", "place": "the interior of Ge", "sort": "in place of Ge", "height_over_the_boundary_A": -15.1, "neighbours": "4 Ge at 2.43 Å", "replaces_atom": 47, "counts_as_the_interface": false, "energy_eV": {"r2SCAN": 0.49, "HSE06": 0.61}, "raises_the_upper_ends_levels_against_the_lowers_by_eV": {"r2SCAN": -0.58}}, {"relaxed_in": "r2SCAN", "place": "the sixth atomic layer of Ge", "sort": "in place of Ge", "height_over_the_boundary_A": -8.6, "neighbours": "4 Ge at 2.43 to 2.44 Å", "replaces_atom": 51, "counts_as_the_interface": false, "energy_eV": {"r2SCAN": 0.34}, "raises_the_upper_ends_levels_against_the_lowers_by_eV": {"r2SCAN": -0.49}}, {"relaxed_in": "r2SCAN", "place": "the third atomic layer of Ge", "sort": "in place of Ge", "height_over_the_boundary_A": -4.5, "neighbours": "4 Ge at 2.42 to 2.44 Å", "replaces_atom": 104, "counts_as_the_interface": true, "energy_eV": {"r2SCAN": 0.12, "HSE06": 0.14}, "electron_barrier_shift_eV": {"r2SCAN": 0.37, "HSE06": 0.41}}, {"relaxed_in": "r2SCAN", "place": "the second atomic layer of Ge", "sort": "in place of Ge", "height_over_the_boundary_A": -2.0, "neighbours": "4 Ge at 2.41 to 2.54 Å and 1 Y at 3.02 Å", "replaces_atom": 105, "counts_as_the_interface": true, "energy_eV": {"r2SCAN": 0.0, "HSE06": 0.0}, "electron_barrier_shift_eV": {"r2SCAN": 0.16, "HSE06": 0.18}}, {"relaxed_in": "r2SCAN", "place": "the first atomic layer of Ge", "sort": "in place of Ge", "height_over_the_boundary_A": -1.0, "neighbours": "3 Ge at 2.50 to 2.51 Å and 3 Y at 3.02 to 3.10 Å", "replaces_atom": 106, "counts_as_the_interface": true, "energy_eV": {"r2SCAN": 0.39}, "electron_barrier_shift_eV": {"r2SCAN": 0.11}}, {"relaxed_in": "r2SCAN", "place": "the second atomic layer of Y₃Ge₅", "sort": "in place of Ge", "height_over_the_boundary_A": 3.1, "neighbours": "4 Ge at 2.61 to 3.03 Å and 6 Y at 3.00 to 3.53 Å", "replaces_atom": 131, "counts_as_the_interface": true, "energy_eV": {"r2SCAN": 0.5}, "electron_barrier_shift_eV": {"r2SCAN": 0.0}}], "change_in_an_electrons_potential_energy": {"about": "In r²SCAN, with the dopant on that lowest site: the median over the other atoms in slices of 4 Å, against the deep atoms of Ge.", "height_over_the_boundary_A": [-30, -25, -21, -18, -15, -10, -6, -1, 2, 6, 11, 15], "eV": [0.0, 0.0, 0.0, 0.0, 0.01, 0.02, 0.03, 0.01, -0.15, -0.16, -0.16, -0.16]}, "structures": {"about": "Cartesian positions in Å, both relaxed in r²SCAN. The doped one has the lowest site at the interface, and began from PET-MAD's relaxed structure. Atoms count from 1.", "cell": [[0.0, 6.9508, 0.0], [-12.0391, 0.0, 0.0], [0.0, 0.0, 61.5043]], "boundary_z": 39.49, "held_atoms": [1, 2, 7, 8, 13, 14, 19, 20, 25, 26, 31, 32, 37, 38, 39, 40, 41, 42, 162, 163, 164, 165, 166, 167, 168, 169, 183, 184, 185, 186, 187, 188, 189, 190], "clean": ["Ge -2.019 3.487 8.042", "Ge -0.012 4.645 8.822", "Ge -0.011 4.647 11.269", "Ge -10.044 5.804 12.087", "Ge -10.043 5.805 14.542", "Ge -8.036 0.012 15.361", "Ge -4.025 0.011 8.042", "Ge -2.019 1.170 8.822", "Ge -2.018 1.171 11.269", "Ge -0.011 2.329 12.088", "Ge -0.011 2.330 14.542", "Ge -10.043 3.487 15.361", "Ge -10.045 3.486 8.041", "Ge -8.038 4.645 8.821", "Ge -8.037 4.647 11.268", "Ge -6.031 5.804 12.087", "Ge -6.030 5.805 14.542", "Ge -4.023 0.012 15.361", "Ge -0.012 0.011 8.042", "Ge -10.045 1.170 8.822", "Ge -10.044 1.171 11.269", "Ge -8.037 2.329 12.087", "Ge -8.037 2.330 14.542", "Ge -6.030 3.487 15.361", "Ge -6.032 3.486 8.041", "Ge -4.025 4.645 8.822", "Ge -4.024 4.647 11.269", "Ge -2.018 5.804 12.087", "Ge -2.017 5.805 14.542", "Ge -0.010 0.012 15.361", "Ge -8.038 0.011 8.042", "Ge -6.032 1.170 8.822", "Ge -6.031 1.171 11.269", "Ge -4.024 2.329 12.087", "Ge -4.024 2.330 14.542", "Ge -2.017 3.487 15.361", "H -2.018 3.486 6.501", "H -4.025 0.011 6.501", "H -10.046 3.486 6.500", "H -0.013 0.011 6.501", "H -6.032 3.487 6.500", "H -8.039 0.012 6.500", "Ge -8.036 0.013 17.817", "Ge -6.029 1.171 18.636", "Ge -6.028 1.172 21.093", "Ge -4.022 2.329 21.912", "Ge -4.021 2.330 24.369", "Ge -2.014 3.488 25.188", "Ge -2.014 3.489 27.646", "Ge -0.007 4.646 28.465", "Ge -0.006 4.646 30.922", "Ge -10.038 5.805 31.739", "Ge -10.042 3.489 17.817", "Ge -8.036 4.646 18.636", "Ge -8.035 4.647 21.093", "Ge -6.028 5.805 21.912", "Ge -6.027 5.806 24.369", "Ge -4.021 0.013 25.188", "Ge -4.020 0.013 27.646", "Ge -2.013 1.171 28.465", "Ge -2.012 1.171 30.922", "Ge -0.006 2.329 31.743", "Ge -4.023 0.013 17.817", "Ge -2.016 1.171 18.636", "Ge -2.015 1.172 21.093", "Ge -0.009 2.329 21.912", "Ge -0.008 2.330 24.369", "Ge -10.040 3.488 25.188", "Ge -10.039 3.489 27.646", "Ge -8.032 4.646 28.465", "Ge -8.031 4.646 30.922", "Ge -6.026 5.805 31.743", "Ge -6.029 3.489 17.817", "Ge -4.023 4.646 18.636", "Ge -4.022 4.647 21.093", "Ge -2.015 5.805 21.912", "Ge -2.014 5.806 24.369", "Ge -0.007 0.012 25.189", "Ge -0.006 0.013 27.646", "Ge -10.039 1.171 28.466", "Ge -10.038 1.173 30.923", "Ge -8.031 2.329 31.743", "Ge -0.010 0.013 17.817", "Ge -10.042 1.171 18.636", "Ge -10.041 1.172 21.093", "Ge -8.035 2.329 21.912", "Ge -8.034 2.330 24.369", "Ge -6.027 3.488 25.188", "Ge -6.026 3.489 27.646", "Ge -4.020 4.647 28.466", "Ge -4.019 4.648 30.923", "Ge -2.011 5.805 31.743", "Ge -2.016 3.489 17.817", "Ge -0.009 4.646 18.636", "Ge -0.009 4.647 21.093", "Ge -10.041 5.805 21.912", "Ge -10.040 5.806 24.369", "Ge -8.034 0.012 25.188", "Ge -8.033 0.013 27.646", "Ge -6.027 1.171 28.465", "Ge -6.026 1.171 30.922", "Ge -4.019 2.329 31.739", "Ge -10.037 5.803 34.195", "Ge -8.034 0.009 35.009", "Ge -8.034 0.021 37.454", "Ge -6.016 1.178 38.445", "Ge -0.005 2.328 34.203", "Ge -10.037 3.488 35.007", "Ge -10.036 3.494 37.451", "Ge -8.037 4.654 38.445", "Ge -6.025 5.803 34.203", "Ge -4.018 0.012 35.007", "Ge -4.017 0.019 37.451", "Ge -2.018 1.178 38.445", "Ge -8.030 2.328 34.203", "Ge -6.021 3.484 35.009", "Ge -6.019 3.496 37.454", "Ge -4.017 4.651 38.461", "Ge -2.011 5.803 34.203", "Ge -0.001 0.009 35.009", "Ge 0.001 0.021 37.454", "Ge -10.036 1.176 38.461", "Ge -4.018 2.328 34.195", "Ge -2.015 3.484 35.009", "Ge -2.014 3.496 37.454", "Ge -12.035 4.654 38.445", "Y -0.079 0.031 40.524", "Y -10.035 3.431 40.527", "Ge -5.621 1.409 42.595", "Ge -2.410 1.409 42.595", "Ge -10.035 0.550 42.582", "Ge -12.002 2.297 42.483", "Ge -8.068 2.297 42.483", "Y -7.878 0.076 44.629", "Y -0.152 0.076 44.629", "Y -10.034 3.343 44.628", "Y -1.933 3.506 40.523", "Y -6.098 3.506 40.523", "Y -4.016 6.907 40.527", "Ge -11.640 4.885 42.595", "Ge -8.430 4.885 42.595", "Ge -4.015 4.024 42.582", "Ge -5.982 5.772 42.483", "Ge -2.049 5.772 42.483", "Y -1.859 3.551 44.629", "Y -6.171 3.551 44.629", "Y -4.015 6.819 44.628", "Y -7.953 0.031 40.524", "Ge -5.645 1.412 46.711", "Ge -2.384 1.412 46.710", "Ge -10.034 0.480 46.712", "Ge -11.990 2.281 46.697", "Ge -8.077 2.281 46.696", "Y -7.895 0.074 48.783", "Y -0.132 0.074 48.783", "Y -10.033 3.360 48.779", "Ge -5.605 1.419 50.866", "Ge -2.421 1.419 50.866", "Ge -10.033 0.635 50.870", "Ge -12.027 2.309 50.878", "Ge -8.039 2.309 50.878", "Y -7.884 0.087 52.929", "Y -0.142 0.087 52.929", "Y -10.032 3.316 52.929", "Ge -5.566 1.425 55.004", "Ge -2.459 1.425 55.004", "Ge -10.032 0.640 55.004", "Ge 0.000 2.321 55.004", "Ge -8.026 2.321 55.004", "Ge -11.664 4.888 46.710", "Ge -8.403 4.888 46.710", "Ge -4.014 3.955 46.712", "Ge -5.971 5.756 46.697", "Ge -2.058 5.756 46.697", "Y -1.876 3.549 48.783", "Y -6.152 3.549 48.783", "Y -4.014 6.836 48.779", "Ge -11.625 4.894 50.866", "Ge -8.441 4.894 50.866", "Ge -4.013 4.111 50.870", "Ge -6.007 5.784 50.878", "Ge -2.019 5.784 50.878", "Y -1.864 3.562 52.929", "Y -6.161 3.562 52.929", "Y -4.013 6.791 52.929", "Ge -11.586 4.900 55.004", "Ge -8.479 4.900 55.004", "Ge -4.013 4.115 55.004", "Ge -6.019 5.797 55.004", "Ge -2.006 5.797 55.004"], "doped": ["Ge -2.019 3.487 8.016", "Ge -0.012 4.645 8.797", "Ge -0.011 4.646 11.245", "Ge -10.043 5.804 12.064", "Ge -10.042 5.805 14.520", "Ge -8.036 0.011 15.339", "Ge -4.025 0.011 8.016", "Ge -2.019 1.170 8.797", "Ge -2.018 1.171 11.245", "Ge -0.011 2.329 12.065", "Ge -0.010 2.329 14.520", "Ge -10.042 3.487 15.340", "Ge -10.045 3.486 8.016", "Ge -8.038 4.645 8.796", "Ge -8.037 4.647 11.244", "Ge -6.030 5.804 12.064", "Ge -6.029 5.805 14.519", "Ge -4.023 0.011 15.339", "Ge -0.012 0.011 8.017", "Ge -10.045 1.170 8.797", "Ge -10.044 1.171 11.245", "Ge -8.037 2.329 12.064", "Ge -8.036 2.329 14.520", "Ge -6.029 3.487 15.339", "Ge -6.032 3.486 8.016", "Ge -4.025 4.645 8.796", "Ge -4.024 4.647 11.244", "Ge -2.017 5.804 12.064", "Ge -2.016 5.805 14.520", "Ge -0.010 0.011 15.339", "Ge -8.038 0.011 8.016", "Ge -6.032 1.170 8.796", "Ge -6.031 1.171 11.244", "Ge -4.024 2.329 12.064", "Ge -4.023 2.329 14.520", "Ge -2.016 3.487 15.340", "H -2.018 3.486 6.475", "H -4.025 0.011 6.475", "H -10.046 3.486 6.475", "H -0.013 0.011 6.476", "H -6.032 3.487 6.475", "H -8.039 0.012 6.475", "Ge -8.035 0.012 17.796", "Ge -6.028 1.169 18.617", "Ge -6.027 1.170 21.074", "Ge -4.020 2.328 21.894", "Ge -4.019 2.328 24.352", "Ge -2.012 3.485 25.171", "Ge -2.012 3.485 27.629", "Ge -0.007 4.643 28.450", "Ge -0.004 4.643 30.908", "Ge -10.039 5.798 31.726", "Ge -10.041 3.487 17.797", "Ge -8.034 4.645 18.617", "Ge -8.033 4.646 21.075", "Ge -6.027 5.803 21.896", "Ge -6.026 5.804 24.354", "Ge -4.019 0.011 25.174", "Ge -4.018 0.011 27.632", "Ge -2.011 1.169 28.454", "Ge -2.010 1.169 30.914", "Ge -0.002 2.327 31.734", "Ge -4.022 0.012 17.797", "Ge -2.015 1.169 18.617", "Ge -2.014 1.170 21.074", "Ge -0.007 2.327 21.894", "Ge -0.006 2.328 24.352", "Ge -10.039 3.486 25.173", "Ge -10.037 3.487 27.631", "Ge -8.030 4.645 28.449", "Ge -8.029 4.646 30.906", "Ge -6.021 5.799 31.730", "Ge -6.028 3.488 17.797", "Ge -4.022 4.645 18.617", "Ge -4.020 4.646 21.075", "Ge -2.014 5.803 21.895", "Ge -2.012 5.804 24.354", "Ge -0.006 0.011 25.174", "Ge -0.004 0.011 27.633", "Ge -10.037 1.170 28.454", "Ge -10.034 1.169 30.913", "Ge -8.029 2.333 31.732", "Ge -0.009 0.012 17.797", "Ge -10.041 1.169 18.617", "Ge -10.040 1.170 21.074", "Ge -8.033 2.328 21.895", "Ge -8.032 2.329 24.353", "Ge -6.025 3.486 25.173", "Ge -6.024 3.487 27.632", "Ge -4.016 4.644 28.450", "Ge -4.016 4.645 30.909", "Ge -2.009 5.801 31.732", "Ge -2.015 3.487 17.797", "Ge -0.008 4.645 18.617", "Ge -0.007 4.646 21.075", "Ge -10.040 5.803 21.895", "Ge -10.039 5.804 24.354", "Ge -8.032 0.012 25.173", "Ge -8.031 0.013 27.631", "Ge -6.024 1.169 28.453", "Ge -6.026 1.168 30.912", "Ge -4.019 2.327 31.728", "Ge -10.014 5.806 34.181", "Ge -8.032 0.007 35.038", "Ga -8.040 0.005 37.450", "Ge -6.012 1.166 38.441", "Ge 0.005 2.327 34.198", "Ge -10.024 3.489 34.998", "Ge -10.025 3.479 37.453", "Ge -8.028 4.633 38.451", "Ge -6.044 5.807 34.188", "Ge -4.027 0.006 34.988", "Ge -4.024 0.033 37.437", "Ge -2.010 1.167 38.411", "Ge -8.029 2.306 34.190", "Ge -6.030 3.485 34.998", "Ge -6.021 3.474 37.453", "Ge -4.018 4.661 38.433", "Ge -2.009 5.805 34.196", "Ge 0.012 0.002 34.991", "Ge 0.016 0.026 37.440", "Ge -10.044 1.168 38.463", "Ge -4.024 2.327 34.188", "Ge -2.013 3.480 34.988", "Ge -2.018 3.493 37.436", "Ge -12.039 4.657 38.417", "Y -0.098 0.056 40.500", "Y -10.041 3.401 40.497", "Ge -5.620 1.401 42.587", "Ge -2.422 1.417 42.579", "Ge -10.036 0.570 42.571", "Ge -12.011 2.302 42.478", "Ge -8.063 2.292 42.460", "Y -7.878 0.074 44.616", "Y -0.152 0.075 44.621", "Y -10.035 3.343 44.615", "Y -1.915 3.523 40.503", "Y -6.104 3.491 40.498", "Y -4.016 6.896 40.499", "Ge -11.636 4.891 42.577", "Ge -8.434 4.883 42.578", "Ge -4.013 4.035 42.571", "Ge -5.989 5.765 42.456", "Ge -2.046 5.777 42.470", "Y -1.860 3.551 44.620", "Y -6.171 3.550 44.615", "Y -4.016 6.815 44.618", "Y -7.949 0.025 40.467", "Ge -5.645 1.413 46.707", "Ge -2.381 1.411 46.702", "Ge -10.031 0.474 46.705", "Ge -11.988 2.281 46.693", "Ge -8.078 2.278 46.687", "Y -7.895 0.073 48.780", "Y -0.132 0.073 48.779", "Y -10.034 3.363 48.777", "Ge -5.607 1.417 50.865", "Ge -2.420 1.418 50.864", "Ge -10.034 0.641 50.866", "Ge -12.027 2.310 50.878", "Ge -8.038 2.310 50.877", "Y -7.884 0.087 52.930", "Y -0.142 0.087 52.930", "Y -10.032 3.316 52.930", "Ge -5.566 1.425 55.004", "Ge -2.459 1.425 55.004", "Ge -10.032 0.640 55.004", "Ge 0.000 2.321 55.004", "Ge -8.026 2.321 55.004", "Ge -11.665 4.887 46.703", "Ge -8.404 4.887 46.705", "Ge -4.017 3.949 46.705", "Ge -5.971 5.753 46.687", "Ge -2.060 5.755 46.692", "Y -1.877 3.547 48.779", "Y -6.151 3.548 48.781", "Y -4.013 6.836 48.775", "Ge -11.625 4.895 50.864", "Ge -8.441 4.895 50.865", "Ge -4.012 4.106 50.868", "Ge -6.006 5.783 50.875", "Ge -2.021 5.782 50.876", "Y -1.864 3.562 52.930", "Y -6.161 3.562 52.930", "Y -4.013 6.791 52.930", "Ge -11.586 4.900 55.004", "Ge -8.479 4.900 55.004", "Ge -4.013 4.115 55.004", "Ge -6.019 5.797 55.004", "Ge -2.006 5.797 55.004"]}, "notes_on_the_results": {"warnings": ["In r²SCAN the Fermi level of the clean cell lies at or past a band edge of Ge. Carriers then limit the shift, which depends on the method's gap and the slab's thickness.", "In r²SCAN a site about halfway to the interior of Ge differs from the like site there by −0.15 eV, so that reference depends on its depth or its neighbours.", "5 of the relaxed structures had rearranged the cell in a way that also lowers the clean one, and were set aside. So the clean structure isn't the lowest of its composition."]}, "run_times": ["r²SCAN relaxation in our DFT code, 27 runs (190 atoms): 567 to 1,670 s each on 16 vCPUs (AMD EPYC, Intel Xeon).", "search of the dopant's sites with the learned potential PET-MAD (190 atoms): 745 s on 16 vCPUs (AMD EPYC).", "r²SCAN single point in our DFT code, 10 runs (190 atoms): 332 to 2,749 s each on 32 vCPUs (AMD EPYC).", "HSE06 single point in our DFT code, 8 runs (190 atoms): 189 to 242 s each on 32 vCPUs (AMD EPYC).", "r²SCAN single point in our DFT code, 8 runs (190 atoms): 109 to 149 s each on 16 vCPUs (AMD EPYC).", "r²SCAN band edges of a bulk crystal in our DFT code, 2 runs (2 atoms): 6 to 7 s each on 16 vCPUs (AMD EPYC).", "HSE06 band edges of a bulk crystal in our DFT code (2 atoms): 9 s on 16 vCPUs (AMD EPYC)."]}